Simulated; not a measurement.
{"formula": "Mg2Ru2Si", "space_group": "P4/mbm", "property": "electric field gradients and quadrupole couplings", "method": {"name": "r²SCAN", "program": "dft", "known_error": "In our tests on 74 crystals, none a known magnet or with a U, 83 quadrupole couplings lay typically 10% from the measured ones, but small ones can be far off, and in four salts with nearly degenerate d orbitals Fe's Mössbauer splittings were mostly 1.6 to 3 times too large."}, "notes": ["The gradients are for atoms at rest. Vzz is the tensor's principal value of largest size. A coupling is the size of eQVzz/h, for the isotope's tabulated quadrupole moment Q (Stone, IAEA, INDC(NDS)-0833, 2021).", "The gradients are those of the magnetic state, whose order, uneven filling of the orbitals or slight distortion can give a site a gradient or an asymmetry that the structure's symmetry forbids. Where it makes a site's atoms differ, the largest is given. An NQR line leaves out the hyperfine field of that order, which would split it."], "caution": "Some of these results are doubtful; see the notes after them.", "values": {"sites": {"Mg": {"Vzz_1e21_V_per_m2": 2.32, "asymmetry": 0.72, "Vzz_axis": "at right angles to c", "isotope": "25Mg", "quadrupole_coupling_size_MHz": 11.2, "highest_NQR_line_MHz": 3.09}, "Ru": {"Vzz_1e21_V_per_m2": -5.03, "asymmetry": 0.55, "isotope": "101Ru", "quadrupole_coupling_size_MHz": 55.9, "highest_NQR_line_MHz": 16.0}, "Si": {"Vzz_1e21_V_per_m2": 8.99, "asymmetry": 0.0}}}, "structure": {"cell": {"a": 6.111, "c": 4.29}, "sites": [["Mg", "4g", 0.1663, 0.6663, 0], ["Ru", "4h", 0.3557, 0.8557, 0.5], ["Si", "2b", 0, 0, 0.5]], "relaxed_in": "r²SCAN", "starting_structure": "a calculated one from the Open Quantum Materials Database"}, "ground_state": {"method": "r²SCAN", "program": "dft", "energy_above_hull_meV_per_atom": 20, "magnetic_order": "antiferromagnetic", "kind_of_order_is_decided_in_this_method": false}, "notes_on_the_results": {"notes": ["At Ru and Si, a coarser mesh of k-points may change the gradient by up to a quarter, or by 0.04 × 10²¹ V/m² where it is small.", "The remaining notes are on the crystal's structure and ground state.", "The magnetic order is undecided, since the lowest states are too close to rank with confidence. DFT often gives a metal weak moments that the real one lacks, so this one's may not be real."]}, "run_times": {"this_property": ["r²SCAN single point with electric field gradients, 2 runs (20 atoms, spin-polarised): 21 s (256 k-points) and 37 s (576 k-points) on 16 vCPUs (AMD EPYC)."]}}